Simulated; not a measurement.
{"formula": "BaCrTeO6", "space_group": "C2", "property": "relaxed structure and formation energy", "method": {"name": "r²SCAN", "program": "dft", "known_error": "On oxides and halides in our tests, it missed measured formation enthalpies by 0.07 eV per atom and volumes by 1% on average. Its competing phases and elements may have used one too. Put on one zero, their energies agreed within 0.13 meV per atom in nine of ten, but about one magnetic run in fifty ended in another state."}, "notes": ["A learned potential took the relaxation's first steps, and DFT finished it. No distortion of lower symmetry was looked for, except any that an order of spins or orbitals brings, so the crystal may be unstable against one.", "The values with spin–orbit coupling rest on a further run, with no atom moved and the spins started along c. All the others leave it out.", "The hull is built from a list of measured and predicted phases of these elements, in the same method. Most of those were relaxed by a learned potential and then loosely by DFT, which in a few left the potential's cell as it was.", "In our tests the cohesive energies of 22 transition metals missed by 0.4 eV per atom on average, and a compound carries its elements' errors in proportion.", "A label such as O1 counts that element's sites, in the structure's order.", "Our list of phases has no other structure of this formula, so none was compared.", "Its gap is called direct or indirect in the zone of the magnetic cell, which is twice as large as the crystal's primitive cell and folds its bands.", "r²SCAN can choose the wrong magnetic order, or give one to a crystal that really has none."], "caution": "Some of these results are doubtful; see the notes after them.", "structure": {"cell": {"a": 5.215, "b": 8.814, "c": 5.781, "beta": 91.28}, "sites": [["Ba", "2a", 0, 0, 0], ["Cr", "2b", 0, 0.6728, 0.5], ["Te", "2b", 0, 0.3308, 0.5], ["O", "4c", 0.1094, 0.4986, 0.6883], ["O", "4c", 0.1949, 0.1919, 0.6893], ["O", "4c", 0.1955, 0.7982, 0.6893]], "relaxed_in": "r²SCAN", "before_relaxation": {"source": "a calculated one from the Alexandria database", "space_group": "C2", "cell": {"a": 5.29, "b": 8.968, "c": 5.837, "beta": 91.06}, "sites": [["Ba", "2a", 0, 0, 0], ["Cr", "2b", 0, 0.6718, 0.5], ["Te", "2b", 0, 0.3312, 0.5], ["O", "4c", 0.1086, 0.4983, 0.6899], ["O", "4c", 0.1933, 0.1925, 0.6902], ["O", "4c", 0.1963, 0.799, 0.6908]]}}, "values": {"formation_energy_eV_per_atom": -2.052, "energy_above_hull_meV_per_atom": 30, "cohesive_energy_eV_per_atom": 4.81, "band_gap_eV": 0.93, "gap_is_direct": false, "least_direct_gap_eV": 0.94, "density_g_per_cm3": 5.16, "volume_Å3_per_atom": 14.76, "magnetic_order": "antiferromagnetic", "kind_of_order_is_decided_in_this_method": true, "net_moment_μB_per_formula_unit": 0.0, "formation_energy_with_spin_orbit_eV_per_atom": -2.045, "band_gap_with_spin_orbit_eV": 0.93, "dimensions_of_bonding": 3, "is_polar": true, "nearest_neighbours_Å": {"Cr–O": 1.85, "Te–O": 1.92, "Ba–O": 2.68}, "neighbours": {"Ba": "6 O (2 at 2.68, 2 at 2.69 and 2 at 2.74 Å) [BaO₆ octahedron, angles 80 to 102°; 4 more O at 3.54 to 3.61 Å]", "Cr": "6 O (2 at 1.85 and 4 at 1.96 Å) [CrO₆ octahedron, angles 77 to 106°]", "Te": "6 O (4 at 1.92 and 2 at 1.97 Å) [TeO₆ octahedron, angles 78 to 101°]", "O1": "1 Te at 1.92 Å, 1 Cr at 1.96 Å (Te–O–Cr 102°) and 1 Ba at 2.69 Å", "O2": "1 Te at 1.92 Å, 1 Cr at 1.96 Å (Te–O–Cr 99°) and 1 Ba at 2.68 Å", "O3": "1 Cr at 1.85 Å, 1 Te at 1.97 Å (Cr–O–Te 101°) and 1 Ba at 2.74 Å"}, "lowest_mixture_of_other_formulas": [{"formula": "BaCrO4", "space_group": "Pnma", "share_of_atoms": 0.4, "formation_energy_eV_per_atom": -2.583, "structure_is_from": "the Materials Project"}, {"formula": "BaTe2O6", "space_group": "Cmcm", "share_of_atoms": 0.4, "formation_energy_eV_per_atom": -1.68, "structure_is_from": "the Materials Project"}, {"formula": "Cr2TeO6", "space_group": "P4_2/mnm", "share_of_atoms": 0.2, "formation_energy_eV_per_atom": -1.886}], "energy_above_that_mixture_meV_per_atom": 30}, "notes_on_the_results": {"notes": ["Through its 6 O, Ba shares corners with 6 Cr and 6 Te. Through its 6 O, Cr shares edges with 3 Te, and corners with 6 Ba. Through its 6 O, Te shares edges with 3 Cr, and corners with 6 Ba.", "The formation energy is relative to bcc Ba, antiferromagnetic bcc Cr, trigonal Te and O₂ molecules.", "The relaxed crystal is itself among the listed phases, one from Alexandria.", "Without a U, the gap in r²SCAN of a compound with moments on an open d shell can be several times too narrow."]}, "run_times": {"relaxation_and_ground_state": ["The learned potential PET-OMat, first guess at the structure, which DFT may not use (9 atoms): 9 s on 4 vCPUs (AMD EPYC).", "r²SCAN single point, 6 runs (9 atoms): from 14 s (144 k-points, light settings) to 24 s (180 k-points, spin-polarised, light settings) on 4 vCPUs (AMD EPYC), summing to 2.0 min.", "r²SCAN single point, 6 runs (spin-polarised): from 10 s (18 atoms, 72 k-points, light settings) to 22 s (9 atoms, 384 k-points) on 16 vCPUs (AMD EPYC), summing to 82 s.", "r²SCAN relaxation, 3 runs (spin-polarised): from 21 s (9 atoms, 144 k-points, 9 steps) to 57 s (18 atoms, 150 k-points, 6 steps) on 16 vCPUs (AMD EPYC), summing to 1.7 min.", "r²SCAN single point with band energies, 3 runs (18 atoms, spin-polarised): from 23 s (60 k-points, bands at 13 k-points) to 77 s (150 k-points, bands at 251 k-points) on 16 vCPUs (AMD EPYC), summing to 2.2 min.", "r²SCAN+SOC single point with band energies (18 atoms, 60 k-points, bands at 13 k-points): 2.3 min on 16 vCPUs (AMD EPYC).", "Together these used 2.2 vCPU-hours."]}}